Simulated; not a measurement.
{"property": "capture of carriers at a defect's level", "host": "wurtzite AlN", "formula": "AlN", "space_group": "P6_3mc", "defect": "Ge on a site of Al next to Y on a site of Al", "symbol": "Ge_Al–Y_Al", "level": "(0/-1)", "method": "Every value is calculated by DFT, and not measured, in our plane-wave PAW DFT code. Each is under its method's name: the screened hybrid HSE06; DD-r²SCAN, which is r²SCAN with a share of 1/ε∞ = 0.236 of unscreened exact exchange; the middle-range hybrid HISS; or plain r²SCAN, whose gap is too narrow. The cell has 160 sites, on r²SCAN's lattice, with one mean-value k-point and smooth cutoffs centred on 480 eV (HSE06 and HISS) and 510 eV (DD-r²SCAN and r²SCAN). Each charge's start came from a search of many sites, shapes and spins in r²SCAN and HSE06, on an earlier build. HSE06 relaxed those starts. To find two states that a downhill path joins, one charge's structure is then given the other charge and relaxed. Each method relaxed both states at those spins, and followed each along the line through the minima, with closed shells kept unpolarised. Lower electronic states were searched for at both minima's structures, and not at the other points. The points take a looser SCF tolerance than the default, which moved a test's energy by under 0.2 meV. Where the carrier leaves its orbital on the defect, the difference of the two curves is extended as a straight line. Levels have Kumagai and Oba's correction (Phys. Rev. B 89, 195205), and count from that method's own band edges. The ions beyond the cell are added, as a second vibration that a point charge displaces, to the relaxation energies, Huang–Rhys factors, light, barriers and cross-sections. Cross-sections follow Alkauskas, Yan and Van de Walle (Phys. Rev. B 90, 075202), on each method's anharmonic curves. All take HSE06's electron–phonon coupling with the bands within 26 meV of the edge, uncorrected for the cell's charge, and a point charge's Sommerfeld factor at HSE06's harmonic mean mass. That analysis is by our own code. There is no spin–orbit coupling, dispersion term, vibrational entropy or narrowing of the gap by vibrations.", "lab_check": {"result": "This kind missed most of the marks that were set before it was compared with measurements. Only its levels passed. The figures are HSE06's, mostly for Si, Ge and GaN, and no gate oxide or silicon nitride was checked.", "levels": "Passed in HSE06 and DD-r²SCAN, and missed in the other two. 55 of 57 were found, and missed by 0.13 eV on average (10% of the gap), and by up to 0.67. DD-r²SCAN's missed by 0.13, HISS's by 0.18 and r²SCAN's by 0.28. Differences within a host missed by 0.14 eV, which is 90% of their mean size, though those over 0.2 eV had the right sign in 93% of pairs. The only three in oxides (Ga₂O₃ and ZnO) were all about 0.4 eV too shallow (34 to 71% of their depth). HSE06's gaps of GaN and AlN are 8% too narrow, and the other hybrids' 5 to 16% too wide. Oxides' gaps may be further off.", "relaxation_energies": "Missed. 20 were too large by 0.17 eV on average (53% of the measured mean), as an offset and not a factor, and the other hybrids' were larger still. In GaN about 0.07 eV of that comes from how the measured ones are defined. Changes within a host were good to 28%, and those over 0.1 eV had the right sign in 96% of pairs. Ten phonon energies were 37% too low, largely as they leave out the ions beyond the cell.", "light": "Missed. All 16 energies were too low, by 0.45 eV on average (17%; DD-r²SCAN's missed by 12% and HISS's by 11%) and by up to 1.3 in ZnO, though changes over 0.2 eV within a host all had the right sign. Ten widths in GaN were within 11% on average, but their order was unreliable.", "cross_sections": "Missed badly. 30 of 44 got a value. The 16 that release under three times their relaxation energy were off by a median factor of 10, and by up to 10⁵. The other 14 were off by a median factor of about 6,000, and by up to 10¹⁰ or more, nearly all too low, as were all 7 at attractive centres.", "barriers": "Missed. The cross-sections' own had a value for only 11, which missed by 0.02 eV on average, or as much as their size. Of the 16 classical barriers on the curves, 8 were under 0.1 eV, and the rest were 0.12 to 2.3 eV. So a high barrier or a small cross-section here doesn't show that the real capture is slow."}, "known_error": "A random sample, of 69 levels of 25 defects, was repeated in HSE06 in a cell about twice as large, at one k-point. In gaps over 2 eV the levels moved by 0.3% of the gap on average, the relaxation energies by 1.5% of their mean and the barriers by 5% of theirs. In narrower gaps those were 1.3%, 7% and 27%, the last mostly in a few cases. Cross-sections typically moved under twofold, but at worst by over 10⁵ (in Ge). By the later, fuller set of those repeats, about one in nine distances between the minima, and one in seven Huang–Rhys factors, moved by 10% or more. Searching 26 crossings in all coordinates changed their barriers by about 20% of their mean, and lowered 5 by over 0.1 eV. In a small cell, VASP's HSE06 repeated 172 sums of the two relaxation energies to 0.3% of their mean in the wider gaps, and to 0.5% in the narrower. In one more it ended in another electronic state, and was 55% higher. A barrier that rests on an extended curve is rough. Searching 61 defects again, with three times the random moves, found a lower state at 7 of their 183 stable charges (4%).", "definitions": "Q is the mass-weighted distance along the straight line from the higher charge's minimum (x = 0) to the lower's (x = 1). A charge's relaxation energy is its energy at the other's structure above its own minimum. Its phonon energy is from the cell's curvature along Q about that minimum, and its Huang–Rhys factor counts the phonons in its relaxation. A barrier on the curves is the least classical energy at which the two states meet, with the carrier at its band's edge. Tunnelling or a crossing off the line can make a real activation energy far lower, and a repulsive centre's field adds to it. Marcus's is (released − λ)²/4λ, for the mean relaxation energy λ, where the two are within twofold. A capture is inverted if it releases more than the final charge's relaxation energy. Light's energies are vertical ones, between the level and that band's edge. They're given where they lie in the gap and both charges keep the carrier on the defect, and don't show that it glows. A width is at half height, for a Gaussian. It takes one vibration along the line for all those in the cell, and so is narrower than they would give wherever soft and stiff ones both take part. A cross-section is for direct capture by many phonons alone, into one final structure, and is the coefficient over √(3kT/m), with the density-of-states mass. It leaves out capture through excited or hydrogen-like states, other vibrations, Auger capture and light, so a real one can be far larger. The carrier is taken to be in its band, though many oxides trap holes by themselves. A host's atom between the sites, with an empty site beside it, has sometimes just swung aside by about 1 Å, with its bonds whole. A small v is a vacancy.", "notes_with_values_in_HSE06_unless_they_name_another_method": ["Some of these results are doubtful; see the notes after them."], "band_gap_eV": {"HSE06": 5.59, "DD-r²SCAN": 6.65, "HISS": 6.62, "r²SCAN": 4.91}, "level_above_valence_band_eV": {"HSE06": 4.67, "DD-r²SCAN": 5.31, "HISS": 5.3, "r²SCAN": 4.1}, "distance_between_the_minima_u½Å": {"HSE06": 2.1, "DD-r²SCAN": 2.09, "HISS": 2.15, "r²SCAN": 2.05}, "longest_move_of_an_atom_Å": {"HSE06": 0.19, "DD-r²SCAN": 0.19, "HISS": 0.22, "r²SCAN": 0.19}, "part_of_each_relaxation_energy_from_ions_beyond_the_cell_eV": 0.2, "states": [{"charge": 0, "net_spin_μB": 1, "structure_in_HSE06": "One Ge lies on a 4-fold site of Al, with 4 N at 1.91 to 1.96 Å. One Y lies on a 4-fold site of Al, with 5 N at 2.16 to 2.93 Å. Those two atoms are 2.91 Å apart.", "relaxation_energy_eV": {"HSE06": 1.19, "DD-r²SCAN": 1.24, "HISS": 1.31, "r²SCAN": 1.15}, "phonon_energy_meV": {"HSE06": 44, "DD-r²SCAN": 45, "HISS": 45, "r²SCAN": 44}, "Huang_Rhys_factor": {"HSE06": 24.0, "DD-r²SCAN": 25.0, "HISS": 26.0, "r²SCAN": 23.0}}, {"charge": -1, "net_spin_μB": 0, "structure_in_HSE06": "One Ge lies 0.31 Å from a 4-fold site of Al, with 4 N at 2.04 to 2.11 Å. One Y lies on a 4-fold site of Al, with 5 N at 2.15 to 2.95 Å and 1 Ge at 2.75 Å. Those two atoms are 2.75 Å apart.", "relaxation_energy_eV": {"HSE06": 1.19, "DD-r²SCAN": 1.26, "HISS": 1.34, "r²SCAN": 1.14}, "phonon_energy_meV": {"HSE06": 45, "DD-r²SCAN": 46, "HISS": 46, "r²SCAN": 45}, "Huang_Rhys_factor": {"HSE06": 24.0, "DD-r²SCAN": 25.0, "HISS": 26.0, "r²SCAN": 23.0}}], "electron_capture": {"reaction": "Ge_Al–Y_Al(0) + e⁻ → Ge_Al–Y_Al(-1)", "centre": "neutral", "energy_released_eV": {"HSE06": 0.92, "DD-r²SCAN": 1.33, "HISS": 1.32, "r²SCAN": 0.81}, "barrier_on_the_curves_eV": {"HSE06": 0.02, "DD-r²SCAN": 0.0, "HISS": 0.0, "r²SCAN": 0.03}, "Marcus's_barrier_eV": {"HSE06": 0.02, "DD-r²SCAN": 0.0, "HISS": 0.0, "r²SCAN": 0.02}, "emitted_light_eV": {"DD-r²SCAN": 0.08}, "absorbed_light_that_frees_the_carrier_eV": {"HSE06": 2.11, "DD-r²SCAN": 2.58, "HISS": 2.62, "r²SCAN": 1.95}, "direct_multiphonon_cross_section_at_300_K_cm²": {"HSE06": 2.7e-14, "DD-r²SCAN": 4.9e-14, "HISS": 5e-14, "r²SCAN": 1.9e-14}, "its_range_among_the_hybrids_in_decades": 0.3, "in_HSE06": {"coupling_eV_per_u½Å": 0.1, "coupling_taken_at": "Ge_Al–Y_Al(-1)", "Sommerfeld_factor_at_300_K": 1.0, "coefficient_at_300_K_cm³_per_s": 5.7e-07, "cross_section_cm²": {"150 K": 4e-14, "450 K": 2.1e-14}, "its_activation_energy_near_300_K_eV": -0.02}}, "hole_capture": {"reaction": "Ge_Al–Y_Al(-1) + h⁺ → Ge_Al–Y_Al(0)", "centre": "attractive", "energy_released_eV": {"HSE06": 4.67, "DD-r²SCAN": 5.31, "HISS": 5.3, "r²SCAN": 4.1}, "barrier_on_the_curves_eV": {"HSE06": "over 2.5", "DD-r²SCAN": "over 2.5", "HISS": "over 2.5", "r²SCAN": "over 2.5"}, "Marcus's_barrier_eV": {"HSE06": "over 2.5", "DD-r²SCAN": "over 2.5", "HISS": "over 2.5", "r²SCAN": 1.92}, "emitted_light_eV": {"HSE06": 3.49, "DD-r²SCAN": 4.07, "HISS": 3.99, "r²SCAN": 2.95}, "its_width_at_0_K_eV": {"HSE06": 0.58, "DD-r²SCAN": 0.6, "HISS": 0.61, "r²SCAN": 0.58}, "absorbed_light_that_frees_the_carrier_eV": {"DD-r²SCAN": 6.57}, "doubts_on_the_cross_section": "In HSE06 the capture releases over three times its relaxation energy, where one vibration gives far too little, and other routes usually take over. An attractive centre often captures much faster through its hydrogen-like states.", "direct_multiphonon_cross_section_at_300_K_cm²": {"HSE06": "under 1e-24", "DD-r²SCAN": "under 1e-24", "HISS": "under 1e-24", "r²SCAN": "under 1e-24"}, "in_HSE06": {"coupling_eV_per_u½Å": 0.0094, "coupling_taken_at": "Ge_Al–Y_Al(0)", "Sommerfeld_factor_at_300_K": 16.0}}, "agreement_between_methods": {"the_level_lies": {"in the gap's upper half": "HSE06, DD-r²SCAN, HISS and r²SCAN"}, "the_lower_barrier_on_the_curves_is": {"the electron's": "HSE06, DD-r²SCAN, HISS and r²SCAN"}, "the_electron's_capture_is": {"not inverted": "HSE06, HISS and r²SCAN", "inverted": "DD-r²SCAN"}, "the_hole's_capture_is": {"inverted": "HSE06, DD-r²SCAN, HISS and r²SCAN"}, "range_of_λ_among_the_hybrids_as_percent_of_its_mean": 11}, "atoms_in_HSE06": {"orbital_that_takes_the_carrier": "By Löwdin's projections at x = 0.5 and one k-point, which can make like atoms differ, it has 29% on Ge1 (mostly s), 13% on N1 (mostly p), 12% on N2 (mostly p), 12% on Y1 (mostly d) and 11% on N3 (mostly p), and 2% on the half of the atoms that is furthest from the defect.", "bonds_and_near_distances_that_change_most_Å_from_0_to_-1": ["N1–Ge1 1.910 → 2.095", "N3–Ge1 1.955 → 2.108", "N2–Ge1 1.950 → 2.056", "N4–Ge1 1.955 → 2.041", "Al1–N1 1.841 → 1.785", "N3–Al2 1.869 → 1.815"], "columns": "atom | place at x = 0, in Å from the defect's middle | move to x = 1, in Å | moments at x = 0 and 1, in μB | Bader charges likewise", "nearest_atoms": ["Ge1 | -1.46 0.04 0.07 | 0.12 0.07 0.05 | 0.25 0.00 | 1.62 1.09", "Y1 | 1.46 -0.04 -0.07 | -0.05 -0.04 -0.01 | 0.14 0.00 | 1.94 1.94", "N1 | -0.26 -1.19 -0.78 | 0.10 -0.12 -0.11 | 0.12 0.00 | -2.11 -2.16", "N2 | -1.65 1.84 -0.64 | -0.04 0.12 -0.05 | 0.12 0.00 | -2.24 -2.29", "N3 | -1.63 -0.04 2.01 | -0.05 0.01 0.18 | 0.10 0.00 | -2.24 -2.31", "N4 | -3.08 -0.86 -0.53 | 0.06 0.02 0.02 | -0.01 0.00 | -2.24 -2.25", "N5 | 1.52 2.04 -0.68 | -0.02 -0.01 -0.01 | 0.01 0.00 | -2.37 -2.37", "N6 | 3.31 -1.06 -0.66 | 0.01 0.00 0.00 | 0.01 0.00 | -2.37 -2.38", "N7 | 1.52 -0.04 2.15 | -0.01 -0.01 0.01 | 0.01 0.00 | -2.38 -2.38", "Al1 | -0.09 -0.99 -2.60 | 0.02 -0.03 -0.04 | 0.01 0.00 | 2.48 2.48", "Al2 | -3.18 -0.94 2.54 | -0.02 0.00 0.04 | 0.01 0.00 | 2.48 2.48"]}, "curves_in_HSE06": {"columns": "x | Q in u½Å | the cell's energy in eV above its own minimum, of Ge_Al–Y_Al(0) | of Ge_Al–Y_Al(-1). Brackets mark a point that the curve leaves out, as one charge's electrons are changing their state there or before it, and a dash one that wasn't obtained.", "points": ["-1.74 | -3.65 | 2.506 | –", "-1.23 | -2.58 | 1.373 | (3.148)", "-0.78 | -1.64 | 0.584 | (2.445)", "-0.37 | -0.78 | 0.137 | 1.700", "0.00 | 0.00 | 0.000 | 0.988", "0.25 | 0.52 | 0.063 | 0.576", "0.50 | 1.05 | 0.253 | 0.262", "0.75 | 1.57 | 0.563 | 0.066", "1.00 | 2.10 | 0.987 | 0.000", "1.37 | 2.87 | 1.796 | 0.141", "1.76 | 3.68 | 2.872 | 0.594", "2.17 | 4.55 | 4.208 | 1.389", "2.61 | 5.48 | 5.859 | 2.584"]}, "host_crystal": {"primitive_cell_Å": ["3.1071 0.0000 0.0000", "-1.5536 2.6908 0.0000", "0.0000 0.0000 4.9789"], "supercell_matrix": [[-4, 0, 0], [1, -2, 2], [2, 5, 0]], "nearest_image_Å": 12.4, "means_over_directions_in_r²SCAN": {"optical_permittivity": 4.24, "static_permittivity": 8.23, "mean_longitudinal_optical_phonon_meV": 113}, "masses_of_one_band_and_valley_in_HSE06": {"electron": {"density_of_states": 0.3, "harmonic_mean": 0.3}, "hole": {"density_of_states": 1.6, "harmonic_mean": 0.64}}}, "notes_on_the_results": {"notes_with_values_in_HSE06_unless_they_name_another_method": ["Ge_Al–Y_Al(0) is never the lowest charge (a negative U), by at least 0.26 eV: +1 and -1 are equal at 4.59 eV from the valence band's edge.", "This Ge_Al–Y_Al(-1) lies 0.35 eV above the lowest that was found at that charge, and so is metastable. The level between the two charges' lowest states is at 4.33 eV from the valence band's edge."]}, "run_times": ["HSE06 relaxation and search for lower electronic states in our DFT code, 4 runs (160 atoms): 23 to 35 s each on one H100.", "HSE06 in our DFT code: both charges' relaxations, the points of both curves, and the searches for lower electronic states (160 atoms): 153 s on one H100.", "HSE06 relaxation of the perfect supercell, and band edges in the primitive cell, in our DFT code (160 atoms): 16 s on one H200.", "HSE06 electron–phonon couplings with the band edges in our DFT code (160 atoms): 76 s on one H100.", "DD-r²SCAN in our DFT code: both charges' relaxations, the points of both curves, and the searches for lower electronic states (160 atoms): 192 s on one H100.", "DD-r²SCAN relaxation of the perfect supercell, and band edges in the primitive cell, in our DFT code (160 atoms): 17 s on one H200.", "HISS in our DFT code: both charges' relaxations, the points of both curves, and the searches for lower electronic states (160 atoms): 238 s on one H100.", "HISS relaxation of the perfect supercell, and band edges in the primitive cell, in our DFT code (160 atoms): 34 s on one H200.", "r²SCAN in our DFT code: both charges' relaxations, the points of both curves, and the searches for lower electronic states (160 atoms): 551 s on 32 vCPUs (AMD EPYC 9755).", "r²SCAN relaxation of the perfect supercell, and band edges in the primitive cell, in our DFT code (160 atoms): 12 s on one H200."]}